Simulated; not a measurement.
{"formula": "Mg3Pd2AuGa3", "space_group": "P-62m", "property": "optical response and colour of a metal", "method": {"name": "r²SCAN", "program": "dft", "known_error": "In our tests on 21 metals, its reflectance near 633 nm missed the measured one by 4 percentage points in the median, but by 19 to 28 in copper, TiN and AuAl₂, and in an earlier test by 38 in VN."}, "notes": ["The spectrum is that of independent particles, without local fields or spin–orbit coupling. The free electrons' damping isn't calculated, but taken as 0.1 eV. The transitions between bands are smeared by 0.1 eV, and their lifetimes, which would smooth peaks and dips, are left out.", "A reflectance is a flat surface's at normal incidence, and the colour is that of its mirror reflection in daylight. They and ε are means over polarisations. The film is free-standing and has that mean ε, and the sunlight is AM1.5G. The sphere is far smaller than the wavelength, and a value for a range is a mean over photon energy. The dip is the lowest clear local minimum from 390 to 750 nm, and its place is only rough.", "The lowest plasmon is taken as the first energy at which ε₁ rises through zero with an ε₂ under 2, or under 5 if that zero is sharp. The strongest peak of energy loss can lie far higher. Over 8 eV ε₁ often grazes zero, so the plasmon can be many eV wide, and another zero could have counted. Its energy hasn't been tested against measurement."], "values": {"unscreened_plasma_energy_of_free_electrons_eV": 5.41, "least_unscreened_plasma_energy_over_polarisations_eV": 4.94, "polarisation_of_plasmon_and_onset": "across c", "lowest_plasmon_eV": 14.06, "interband_onset_eV": null, "reflectance_percent": {"450 nm": 52, "550 nm": 72, "633 nm": 78, "650 nm": 78}, "permittivity_at_633_nm": {"ε1": -21, "ε2": 17}, "dip_in_reflectance": {"wavelength_nm": 430, "reflectance_percent": 48}, "interband_ε2": {"0.5 eV": 77, "0.75 eV": 61, "1 eV": 52, "1.25 eV": 36, "1.5 eV": 35, "2 eV": 15, "3 eV": 10, "5 eV": 4.8}, "plasmonic_quality_−ε1/ε2_at_633_nm": 1.3, "colour_CIELAB": {"L*": 87, "a*": 0, "b*": 16, "C*": 16}, "sunlight_absorbed_by_an_opaque_piece_percent": 28, "daylight_through_a_10_nm_film_percent": 30, "width_of_hyperbolic_range_eV": 0.0, "absorption_of_a_small_sphere_in_water_um2_per_um3": {"400 to 700 nm": 19, "700 to 1350 nm": 2.9}, "mean_interband_ε2_from_800_to_2500_nm": 51}, "structure": {"cell": {"a": 7.364, "c": 3.217}, "sites": [["Mg", "3f", 0.3812, 0, 0], ["Pd", "2d", "1/3", "2/3", 0.5], ["Au", "1a", 0, 0, 0], ["Ga", "3g", 0.7043, 0, 0.5]], "relaxed_in": "r²SCAN", "starting_structure": "a calculated one from the Open Quantum Materials Database"}, "ground_state": {"method": "r²SCAN", "program": "dft", "energy_above_hull_meV_per_atom": 47, "magnetic_order": "none"}, "notes_on_the_results": {"notes": ["The free electrons' plasma energy is 5.41 eV (5.6 across c and 4.9 along c). The plasmon is given for light polarised across c, where the crystal conducts best. That polarisation's ε₁ first rises through zero at 2.81 eV, but with an ε₂ of 8.0 that is too damped to count as a plasmon. The lowest zero that is sharp, or has little loss, is the plasmon at 14.06 eV.", "Up to 8 eV, the mean ε₂ of the transitions between bands has a local peak of 12 at 3.2 eV. For light polarised across c, the ε₂ of the transitions between bands is already over 1 at 0.3 eV, the lowest energy that is looked at, so no onset is given. A clear window, in which it stays under 1 just above the plasmon, is looked for only where the plasmon lies under 5 eV.", "At 633 nm, depending on the polarisation, it reflects 76% across c and 81% along c, a contrast of 5 points.", "Between 0.5 and 5 eV, a small sphere of it in water absorbs with its most prominent peak at 2.72 eV, where its cross-section for each volume is 30 μm² per μm³ and ε is −1.8 + 7.7i for the polarisation that absorbs most. By 5 eV that cross-section has risen further, to 112. The sphere's plasmon needs ε₁ near −3.5 and a small ε₂.", "From 2.81 eV to 3.19 eV, ε₁ is negative for one polarisation and positive for another. But to count as hyperbolic it has to be larger in size than ε₂ in both, and no such range is 0.05 eV wide. Within that stretch it comes nearest at 2.92 eV, where ε is 1.8 + 9.9i across c and −9.5 + 8.3i along c."]}, "run_times": {"this_property": ["r²SCAN single point with independent-particle optics (9 atoms, 504 k-points, 120 bands, k·p interpolation between the k-points): 79 s on 4 vCPUs (AMD EPYC)."]}}